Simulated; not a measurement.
{"formula": "SrY2O4", "space_group": "Cmcm", "property": "shifts of the vibrations at Γ with pressure", "method": {"name": "harmonic modes at Γ, from force constants by perturbation theory in r²SCAN, in cells with 2% less and more volume, with the shape and atoms relaxed", "program": "The DFT code, with our own scripts for the modes and their slopes", "known_error": "In our tests on 14 insulators without moments, half of 62 measured slopes, all under 10 cm⁻¹ per GPa, were met within 0.4, and nine in ten within 1.1."}, "notes": ["A Grüneisen parameter is −d ln ν/d ln V, and a slope is that times the frequency over the bulk modulus, both at zero pressure and 0 K.", "In our tests, two codes' Grüneisen parameters differed by up to 0.15 for lines above 170 cm⁻¹, and mostly by up to 0.4 for those from 90 to 150, and none under 90 was compared. For a line near 90 cm⁻¹ that pressure softens fast, they were −5.9 and −4.4.", "Polar modes are taken at their transverse frequencies.", "The remaining notes are on the crystal's structure and ground state.", "The gap in r²SCAN is typically 20 to 30% too narrow, by our tests."], "structure": {"cell": {"a": 3.363, "b": 11.15, "c": 11.096}, "sites": [["Sr", "4c", 0, 0.1128, 0.25], ["Y", "8f", 0, 0.3669, 0.0727], ["O", "4a", 0, 0, 0], ["O", "4c", 0, 0.4545, 0.25], ["O", "8f", 0, 0.2645, 0.6087]], "relaxed_in": "r²SCAN", "starting_structure": "a calculated one from the Alexandria database"}, "values": {"highest_mode_slope_cm-1_per_GPa": 6.2, "highest_mode_gruneisen_parameter": 1.32, "least_gruneisen_parameter_of_modes_from_50_cm-1": 0.72, "modes": [{"frequency_cm-1": 54, "symmetry": "Au", "allowed_in": "neither Raman nor infrared", "gruneisen_parameter": 1.4, "slope_cm-1_per_GPa": 0.6, "kinetic_energy_and_motion": "Y 85%, O 15%"}, {"frequency_cm-1": 68, "symmetry": "B1u", "allowed_in": "infrared", "gruneisen_parameter": 0.9, "slope_cm-1_per_GPa": 0.5, "kinetic_energy_and_motion": "Y 51%, O 31%, Sr 18%"}, {"frequency_cm-1": 90, "symmetry": "B1g", "allowed_in": "Raman", "gruneisen_parameter": 2.3, "slope_cm-1_per_GPa": 1.6, "kinetic_energy_and_motion": "Sr 89%"}, {"frequency_cm-1": 102, "symmetry": "B3u", "allowed_in": "infrared", "gruneisen_parameter": 2.4, "slope_cm-1_per_GPa": 1.9, "kinetic_energy_and_motion": "Sr 64%, Y 31%"}, {"frequency_cm-1": 116, "symmetry": "B2g", "allowed_in": "Raman", "gruneisen_parameter": 1.6, "slope_cm-1_per_GPa": 1.4, "kinetic_energy_and_motion": "Y 98%"}, {"frequency_cm-1": 118, "symmetry": "B1g", "allowed_in": "Raman", "gruneisen_parameter": 1.7, "slope_cm-1_per_GPa": 1.6, "kinetic_energy_and_motion": "Y 95%"}, {"frequency_cm-1": 127, "symmetry": "Ag", "allowed_in": "Raman", "gruneisen_parameter": 1.5, "slope_cm-1_per_GPa": 1.5, "kinetic_energy_and_motion": "Sr 79%, Y 16%"}, {"frequency_cm-1": 137, "symmetry": "B3g", "allowed_in": "Raman", "gruneisen_parameter": 1.9, "slope_cm-1_per_GPa": 2.1, "kinetic_energy_and_motion": "Sr 92%"}, {"frequency_cm-1": 139, "symmetry": "B1u", "allowed_in": "infrared", "gruneisen_parameter": 2.9, "slope_cm-1_per_GPa": 3.1, "kinetic_energy_and_motion": "Sr 46%, Y 38%, O 16%"}, {"frequency_cm-1": 154, "symmetry": "B2u", "allowed_in": "infrared", "gruneisen_parameter": 1.6, "slope_cm-1_per_GPa": 1.9, "kinetic_energy_and_motion": "Y 62%, O 31%"}, {"frequency_cm-1": 173, "symmetry": "B3g", "allowed_in": "Raman", "gruneisen_parameter": 0.84, "slope_cm-1_per_GPa": 1.1, "kinetic_energy_and_motion": "Y 87%"}, {"frequency_cm-1": 175, "symmetry": "B2u", "allowed_in": "infrared", "gruneisen_parameter": 1.99, "slope_cm-1_per_GPa": 2.7, "kinetic_energy_and_motion": "Sr 55%, Y 28%, O 18%"}, {"frequency_cm-1": 224, "symmetry": "Ag", "allowed_in": "Raman", "gruneisen_parameter": 1.17, "slope_cm-1_per_GPa": 2.0, "kinetic_energy_and_motion": "Y 98%"}, {"frequency_cm-1": 252, "symmetry": "B3u", "allowed_in": "infrared", "gruneisen_parameter": 2.45, "slope_cm-1_per_GPa": 4.8, "kinetic_energy_and_motion": "O 82%; stretches Y–O"}, {"frequency_cm-1": 254, "symmetry": "B1u", "allowed_in": "infrared", "gruneisen_parameter": 1.28, "slope_cm-1_per_GPa": 2.5, "kinetic_energy_and_motion": "O 68%, Y 26%"}, {"frequency_cm-1": 261, "symmetry": "B3g", "allowed_in": "Raman", "gruneisen_parameter": 0.95, "slope_cm-1_per_GPa": 1.9, "kinetic_energy_and_motion": "Y 91%"}, {"frequency_cm-1": 265, "symmetry": "Au", "allowed_in": "neither Raman nor infrared", "gruneisen_parameter": 3.23, "slope_cm-1_per_GPa": 6.7, "kinetic_energy_and_motion": "O 86%; stretches Y–O"}, {"frequency_cm-1": 273, "symmetry": "B2u", "allowed_in": "infrared", "gruneisen_parameter": 0.94, "slope_cm-1_per_GPa": 2.0, "kinetic_energy_and_motion": "O 66%, Y 25%"}, {"frequency_cm-1": 277, "symmetry": "Ag", "allowed_in": "Raman", "gruneisen_parameter": 1.33, "slope_cm-1_per_GPa": 2.9, "kinetic_energy_and_motion": "Y 56%, O 23%, Sr 21%"}, {"frequency_cm-1": 279, "symmetry": "B1g", "allowed_in": "Raman", "gruneisen_parameter": 0.72, "slope_cm-1_per_GPa": 1.6, "kinetic_energy_and_motion": "O 93%"}, {"frequency_cm-1": 295, "symmetry": "B3u", "allowed_in": "infrared", "gruneisen_parameter": 1.53, "slope_cm-1_per_GPa": 3.5, "kinetic_energy_and_motion": "O 96%"}, {"frequency_cm-1": 298, "symmetry": "B2u", "allowed_in": "infrared", "gruneisen_parameter": 1.92, "slope_cm-1_per_GPa": 4.5, "kinetic_energy_and_motion": "O 88%; stretches Y–O"}, {"frequency_cm-1": 316, "symmetry": "B1u", "allowed_in": "infrared", "gruneisen_parameter": 1.59, "slope_cm-1_per_GPa": 3.9, "kinetic_energy_and_motion": "O 88%; stretches Y–O"}, {"frequency_cm-1": 327, "symmetry": "B1u", "allowed_in": "infrared", "gruneisen_parameter": 1.73, "slope_cm-1_per_GPa": 4.4, "kinetic_energy_and_motion": "O 80%, Y 18%; stretches Y–O"}, {"frequency_cm-1": 353, "symmetry": "Au", "allowed_in": "neither Raman nor infrared", "gruneisen_parameter": 1.86, "slope_cm-1_per_GPa": 5.1, "kinetic_energy_and_motion": "O 99%; stretches Y–O"}, {"frequency_cm-1": 356, "symmetry": "B3u", "allowed_in": "infrared", "gruneisen_parameter": 1.83, "slope_cm-1_per_GPa": 5.1, "kinetic_energy_and_motion": "O 99%; stretches Y–O"}, {"frequency_cm-1": 361, "symmetry": "Ag", "allowed_in": "Raman", "gruneisen_parameter": 1.31, "slope_cm-1_per_GPa": 3.7, "kinetic_energy_and_motion": "O 72%, Y 28%; stretches Y–O"}, {"frequency_cm-1": 363, "symmetry": "B2g", "allowed_in": "Raman", "gruneisen_parameter": 1.25, "slope_cm-1_per_GPa": 3.5, "kinetic_energy_and_motion": "O 98%; stretches Y–O"}, {"frequency_cm-1": 367, "symmetry": "B1g", "allowed_in": "Raman", "gruneisen_parameter": 1.26, "slope_cm-1_per_GPa": 3.6, "kinetic_energy_and_motion": "O 98%; stretches Y–O"}, {"frequency_cm-1": 367, "symmetry": "B3g", "allowed_in": "Raman", "gruneisen_parameter": 1.04, "slope_cm-1_per_GPa": 3.0, "kinetic_energy_and_motion": "O 92%; stretches Y–O"}, {"frequency_cm-1": 388, "symmetry": "B2u", "allowed_in": "infrared", "gruneisen_parameter": 1.4, "slope_cm-1_per_GPa": 4.2, "kinetic_energy_and_motion": "O 99%; stretches Y–O"}, {"frequency_cm-1": 392, "symmetry": "B3g", "allowed_in": "Raman", "gruneisen_parameter": 1.37, "slope_cm-1_per_GPa": 4.2, "kinetic_energy_and_motion": "O 99%; stretches Y–O"}, {"frequency_cm-1": 410, "symmetry": "Ag", "allowed_in": "Raman", "gruneisen_parameter": 1.04, "slope_cm-1_per_GPa": 3.3, "kinetic_energy_and_motion": "O 99%; stretches Y–O"}, {"frequency_cm-1": 431, "symmetry": "B1u", "allowed_in": "infrared", "gruneisen_parameter": 1.45, "slope_cm-1_per_GPa": 4.9, "kinetic_energy_and_motion": "O 98%; stretches Y–O"}, {"frequency_cm-1": 478, "symmetry": "Ag", "allowed_in": "Raman", "gruneisen_parameter": 1.19, "slope_cm-1_per_GPa": 4.4, "kinetic_energy_and_motion": "O 98%"}, {"frequency_cm-1": 503, "symmetry": "B2u", "allowed_in": "infrared", "gruneisen_parameter": 1.08, "slope_cm-1_per_GPa": 4.2, "kinetic_energy_and_motion": "O 86%"}, {"frequency_cm-1": 540, "symmetry": "B2u", "allowed_in": "infrared", "gruneisen_parameter": 0.97, "slope_cm-1_per_GPa": 4.1, "kinetic_energy_and_motion": "O 92%; stretches Y–O"}, {"frequency_cm-1": 556, "symmetry": "B1u", "allowed_in": "infrared", "gruneisen_parameter": 1.22, "slope_cm-1_per_GPa": 5.3, "kinetic_energy_and_motion": "O 100%; stretches Y–O"}, {"frequency_cm-1": 601, "symmetry": "B3g", "allowed_in": "Raman", "gruneisen_parameter": 1.32, "slope_cm-1_per_GPa": 6.2, "kinetic_energy_and_motion": "O 93%; stretches Y–O"}], "bulk_modulus_GPa": 128, "percent_change_of_axes_for_1_percent_of_volume": {"a": 0.32, "b": 0.28, "c": 0.4}}, "ground_state": {"method": "r²SCAN", "program": "dft", "energy_above_hull_meV_per_atom": 32, "magnetic_order": "none"}, "notes_on_the_results": {"notes": ["A separate calculation of its harmonic spectrum, by frozen waves, found no imaginary mode at its own wavevectors.", "The remaining notes are on the crystal's structure and ground state.", "The crystal lies 32 meV per atom above another structure of this formula, a measured one (COD 2002282) in space group Pnma."]}, "run_times": {"this_property": ["r²SCAN relaxation in a fixed cell, 6 runs (14 atoms, 192 k-points): from 11 s (2 steps) to 15 s (4 steps) on 16 vCPUs (AMD EPYC), summing to 80 s.", "r²SCAN DFPT Γ-point phonons with their ground state, 3 runs (14 atoms, 48 k-points): 12 to 42 s each on 16 vCPUs, summing to 95 s.", "Together these used 47 vCPU-minutes."]}}